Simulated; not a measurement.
{"title": "Self-diffusion of Si in NiSi, by Si vacancies", "series": ["Guests in NiSi, on the Si site"], "method": "Plane-wave PAW DFT in our DFT code, in a neutral periodic cell of the ideal crystal, of fixed size, at 0 K, with no zero-point energy or spin–orbit coupling. The learned potential PET-MAD-S 1.6 proposed starting structures, and gives none of the values. r²SCAN relaxed them with quicker settings: a 2×2×2 k-mesh, a smearing of 0.2 eV, coarser grids, larger cores for a host's late metals, and plane waves that fade out around 390 eV. r²SCAN's energies are single points at those structures, on a 6×6×6 mesh (interpolated from a coarser one) with that cutoff at 510 eV and a search for lower electronic and magnetic states, and are extrapolated from a smearing of 0.1 eV to none. PBEsol, RPBE and optB86b-vdW gave single points on the coarse mesh, with spin only where r²SCAN has moments and with those structures stretched to each one's own lattice, and take r²SCAN's correction for the mesh.", "search": "The potential found 24 forms and tried 107 paths between them. r²SCAN then made 18 relaxations, screened the saddles that could matter by single points, and made 16 climbing-image elastic bands, from bent starts. No saddle's vibrations were calculated. The search allows one vacancy, within 4.8 Å of the guest, and at most one host atom on a wrong site, so it leaves out clusters of vacancies. This is diffusion through the perfect lattice, while in a real film grain boundaries are often much faster.", "definitions": "The guest is one marked atom of the host's. The migration barrier is the highest saddle of the lowest path found on which the guest can travel without end, over the defect's lowest form. The activation energy also has the cost of making the vacancy. A removed host atom goes to a reservoir at either of two limits. Each is where the host meets that pure element (face-centred cubic Ni; diamond-cubic Si) or, if that comes first, where the other element's vacancies cost nothing. Each method has its own limits, which are named as in r²SCAN. These are outer bounds, which ignore antisites, the host's other compounds and any that the guest would form. A relaxation volume is by how much the defect would swell the crystal at a fixed shape (which the bulk modulus also assumes), and directions are on the conventional cell's three axes.", "known_errors": "Against measurements, the main method's activation energies with equilibrium vacancies, taken at a pure element's chemical potential or midway between the two and not at these records' narrower limits, were 51% off on average (2.25 eV, and at worst 101% too high, for Mo in MoSi₂) for 10 cases in TiC, ZrC, NbC, NiAl, MoSi₂, TiSi₂, CoSi₂ and TiN, and 9 were too high. That misses our mark for the values. The other functionals erred alike. The cell's size and the search's limits explain a part. The rest, which wasn't tested, is probably that real samples are off stoichiometry, and diffuse by clusters of defects or along boundaries. So diffusion in a real film may be many decades faster. The barrier wasn't checked apart from the other terms. In tests, a final mesh 1.6 times as dense moved 9 barriers by 0.01 eV on average (0.4% of their size, and 0.03 eV at most), and 21 vacancies' formation energies by 0.03 eV on average (1.4% of their size, and 0.13 eV at most). Cells of twice the size moved 14 barriers by 0.09 eV on average (3.0% of their size, and 0.39 eV at most), and 12 vacancies' formation energies by 0.07 eV on average (2.3% of their size, and 0.29 eV at most). VASP in our DFT code's place moved 7 barriers by 0.01 eV on average (0.3% of their size, and 0.02 eV at most), and 4 vacancies' formation energies by 0.01 eV on average (0.3% of their size, and 0.02 eV at most). The search can miss a lower path or form. Of 53 routes that a test searched again, twice as hard and with other potentials, 4 ended with a saddle or a resting form over 0.1 eV lower, and 2 with one that much higher, by up to 23% of the barrier. ", "host": {"name": "NiSi", "structure": "MnP type", "space_group": "Pnma (62)", "r²SCAN lattice constants, Å": [5.113, 3.343, 5.57], "r²SCAN bulk modulus, GPa": 182, "supercell": "96 sites, at least 11.14 Å from their images", "formation energy, eV per atom": {"r²SCAN": -0.47, "PBEsol": -0.59, "RPBE": -0.46, "optB86b-vdW": -0.49}, "r²SCAN mean Bader charges, e": {"Ni": -0.53, "Si": 0.53}, "r²SCAN chemical potentials, in eV from the pure elements'": {"Ni-rich": {"Ni": 0.0, "Si": -0.95}, "Si-rich": {"Ni": -0.95, "Si": 0.0}}}, "values": {"migration barrier, eV": {"r²SCAN": 1.4, "PBEsol": 1.57, "RPBE": 1.25, "optB86b-vdW": 1.39}, "vacancy's formation energy, eV": {"against pure Si": {"r²SCAN": 1.65, "PBEsol": 2.08, "RPBE": 1.49, "optB86b-vdW": 1.74}, "Ni-rich": {"r²SCAN": 0.7, "PBEsol": 0.9, "RPBE": 0.56, "optB86b-vdW": 0.76}, "Si-rich": {"r²SCAN": 1.65, "PBEsol": 2.08, "RPBE": 1.49, "optB86b-vdW": 1.74}}, "activation energy with equilibrium vacancies, eV": {"Ni-rich": {"r²SCAN": 2.1, "PBEsol": 2.47, "RPBE": 1.82, "optB86b-vdW": 2.15}, "Si-rich": {"r²SCAN": 3.05, "PBEsol": 3.65, "RPBE": 2.74, "optB86b-vdW": 3.13}}, "directions": "That barrier is for travel along [0 1 0] or any equivalent. A vacancy that goes further than 4.8 Å from the guest wasn't tried, and might open more directions at that barrier.", "migration barrier in all three dimensions (an upper bound), eV": {"r²SCAN": 1.52, "PBEsol": 1.64, "RPBE": 1.4, "optB86b-vdW": 1.5}, "agreement": "r²SCAN, PBEsol, RPBE and optB86b-vdW put the migration barrier from 1.25 to 1.57 eV, a spread of 23% of r²SCAN's value."}, "rates": {"about": "Each is log₁₀ of a rate in s⁻¹, as ν exp(−E/kT) with that functional's energy. ν is 8.8 THz, the frequency in a sine-shaped well of the limiting hop's r²SCAN height, length and mass. That leaves out the entropy and the number of equivalent hops, which can add two or more decades, and an error of 0.1 eV is 0.75 decades at 400 °C.", "one vacancy's passages over the highest saddle": {"100 °C": {"r²SCAN": -5.9, "PBEsol": -8.2, "RPBE": -4.0, "optB86b-vdW": -5.8}, "400 °C": {"r²SCAN": 2.5, "PBEsol": 1.2, "RPBE": 3.6, "optB86b-vdW": 2.5}, "800 °C": {"r²SCAN": 6.4, "PBEsol": 5.6, "RPBE": 7.1, "optB86b-vdW": 6.4}}}, "the lowest form, in r²SCAN": {"form": "The guest is on a site of Si, 0.06 Å from its centre. Empty site: Si (3.3 Å from the guest).", "guest's nearest atoms' distances, Å": {"Ni": [2.27, 2.27, 2.3, 2.34, 2.38, 2.4], "Si": [2.65, 2.7]}, "guest's Bader charge, e": 0.53, "guest's Bader volume, Å³": 11.8, "guest's moment, μB": 0.0, "relaxation volume, Å³": -5.1, "atoms around the guest (x y z from it, Å)": "Ni 0.98 -1.64 -1.22; Ni -1.64 0.05 1.57; Ni 0.99 1.69 -1.22; Ni -1.59 -1.64 -0.50; Ni -1.57 1.71 -0.54; Ni 0.91 0.03 2.22; Si 1.86 -1.64 0.93; Si 1.86 1.70 0.97; Si -2.43 -0.03 -1.85; Si 2.58 0.00 -1.82; Si -0.70 1.65 -2.75; Si 0.00 -3.29 0.00; Si -0.69 -1.64 2.82; Si 0.04 3.37 0.04; Si -0.69 1.72 2.82; Ni 0.92 0.08 -3.34"}, "the highest saddle, in r²SCAN": {"on a hop in which": "the guest moves 1.75 Å", "guest's nearest atoms' distances, Å": {"Ni": [2.12, 2.23, 2.23, 2.29], "Si": [2.28, 2.56]}, "guest's Bader charge, e": 0.45, "guest's Bader volume, Å³": 13.0, "guest's moment, μB": 0.0, "relaxation volume, Å³": -0.1, "atoms around the guest (x y z from it, Å)": "Ni -1.70 -0.55 -1.15; Ni 1.14 -0.57 -1.83; Ni -1.64 1.07 1.07; Si 2.15 -0.58 0.48; Ni 0.98 1.10 1.76; Si -0.65 -0.56 2.41; Ni -1.56 -2.10 1.00; Ni 0.99 -2.14 1.73; Si 1.86 2.74 0.40; Si -0.63 -0.55 -3.23; Si -3.29 -0.57 0.43; Ni -1.54 2.81 -1.09; Ni 1.08 2.77 -1.78"}, "path": {"about": "Energies here are r²SCAN's with the quicker settings, over form A, which is the lowest with the final ones. These hops can be repeated without end, and each round advances the guest by 1.67 Å along [0 1 0] on average.", "forms": {"A": {"energy, eV": 0.0, "form": "The guest is on a site of Si, 0.06 Å from its centre. Empty site: Si (3.3 Å from the guest)."}, "B": {"energy, eV": 0.0, "form": "The guest is on a site of Si, 0.05 Å from its centre. Empty site: Si (3.3 Å from the guest)."}, "C": {"energy, eV": 1.24, "form": "The guest lies off the sites, 1.8 Å from the nearest. Empty sites: Si (1.8 Å from the guest), Si (1.8 Å from the guest)."}, "D": {"energy, eV": 0.0, "form": "The guest is on a site of Si, 0.11 Å from its centre. Empty site: Si (2.5 Å from the guest)."}}, "hops": [{"from": "B", "to": "C", "in which": "the guest moves 1.75 Å", "top, eV": 1.39}, {"from": "C", "to": "B", "in which": "the guest moves 1.75 Å", "top, eV": 1.39}, {"from": "B", "to": "D", "in which": "an atom of Si moves 2.43 Å", "top, eV": 0.99}, {"from": "D", "to": "D", "in which": "the guest moves 2.43 Å", "top, eV": 0.98}, {"from": "D", "to": "B", "in which": "an atom of Si moves 2.43 Å", "top, eV": 0.99}]}, "run_times": ["r²SCAN relaxation of the perfect supercell, in our DFT code (96 atoms): 26 s on 16 vCPUs (AMD EPYC).", "r²SCAN single points at the full cutoff, on the fine mesh with a search for lower electronic states, and on the coarse mesh, in our DFT code, 10 runs (95 to 96 atoms): 748 to 1,073 s each on 16 vCPUs (AMD EPYC, Intel Xeon).", "single points in PBEsol, RPBE, optB86b-vdW, in our DFT code, 3 runs (95 to 96 atoms): 66 to 562 s each on 8 vCPUs (AMD EPYC).", "relaxations of a reference crystal or molecule in each functional, in our DFT code, 6 runs (1 to 8 atoms): 6 to 66 s each on 8 vCPUs (AMD EPYC).", "a search for forms and paths with the learned potential PET-MAD-S 1.6, which only proposes structures (95 atoms): 739 s on 8 vCPUs (Intel Xeon).", "a stretch of the search for the lowest path, which is many r²SCAN relaxations and elastic bands, in our DFT code (95 atoms): 1,535 s on 16 vCPUs (AMD EPYC).", "a search for single sites' forms with the learned potential PET-MAD-S 1.6, which only proposes structures (95 atoms): 268 s on 4 vCPUs (Intel Xeon).", "r²SCAN relaxations of one site, in our DFT code (95 atoms): 129 s on 8 vCPUs (AMD EPYC)."]}